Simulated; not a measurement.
{"formula": "Cs2AsS5", "space_group": "P-1", "property": "relaxed structure and formation energy", "method": {"name": "r²SCAN+rVV10", "program": "dft"}, "notes": ["A learned potential took the relaxation's first steps, and DFT finished it. No distortion of lower symmetry was looked for, except any that an order of spins or orbitals brings, so the crystal may be unstable against one.", "The hull is built from a list of measured and predicted phases of these elements, in the same method. Most of those were relaxed by a learned potential and then loosely by DFT, which in a few left the potential's cell as it was.", "A label such as Cs1 counts that element's sites, in the structure's order.", "The formation energy is relative to bcc Cs, grey As and orthorhombic S₈.", "Our list of phases has no other structure of this formula, so none was compared.", "The gap in r²SCAN+rVV10 is typically 20 to 30% too narrow, by our tests."], "values": {"formation_energy_eV_per_atom": -0.773, "energy_above_hull_meV_per_atom": 0, "cohesive_energy_eV_per_atom": 3.27, "band_gap_eV": 2.12, "gap_is_direct": false, "least_direct_gap_eV": 2.29, "density_g_per_cm3": 3.31, "volume_Å3_per_atom": 31.46, "magnetic_order": "none", "dimensions_of_bonding": 3, "is_polar": false, "nearest_neighbours_Å": {"S–S": 2.0, "As–S": 2.12, "Cs–S": 3.51}, "neighbours": {"Cs1": "10 S at 3.59 to 4.05 Å [1 more S at 4.52 Å]", "Cs2": "9 S at 3.51 to 4.03 Å", "As": "4 S at 2.12 to 2.36 Å [AsS₄ tetrahedron, uneven bonds, angles 96 to 117°]", "S1 and S2": "1 As at 2.13 to 2.15 Å and 5 Cs at 3.58 to 4.05 Å", "S3": "1 As at 2.12 Å and 4 Cs at 3.51 to 3.71 Å", "S4": "2 S at 2.00 and 2.17 Å (102° apart) and 2 Cs at 3.62 and 3.76 Å", "S5": "1 S at 2.00 Å, 1 As at 2.36 Å (S–S–As 107°) and 3 Cs (1 at 3.61, 1 at 3.68 and 1 at 3.78 Å)"}, "shortest_distances_of_other_pairs_Å": {"Cs–As": 4.04}, "lowest_mixture_of_other_formulas": [{"formula": "Cs3AsS4", "space_group": "Pnma", "share_of_atoms": 0.5, "formation_energy_eV_per_atom": -1.112, "structure_is_from": "Alexandria"}, {"formula": "CsAsS3", "space_group": "P2_1", "share_of_atoms": 0.312, "formation_energy_eV_per_atom": -0.67, "structure_is_by_analogy": true}, {"formula": "S", "share_of_atoms": 0.188}], "energy_above_that_mixture_meV_per_atom": -8}, "structure": {"cell": {"a": 7.158, "b": 7.173, "c": 9.828, "alpha": 87.85, "beta": 88.15, "gamma": 86.97}, "sites": [["Cs", "2i", 0.1858, 0.3449, 0.3596], ["Cs", "2i", 0.2288, 0.7812, 0.9736], ["As", "2i", 0.2493, 0.2861, 0.7784], ["S", "2i", 0.0118, 0.1623, 0.7021], ["S", "2i", 0.2649, 0.2807, 0.9965], ["S", "2i", 0.3147, 0.539, 0.6722], ["S", "2i", 0.4149, 0.8987, 0.4554], ["S", "2i", 0.4893, 0.922, 0.2573]], "relaxed_in": "r²SCAN+rVV10", "before_relaxation": {"source": "a guess, made by putting other elements into another crystal's structure, and relaxing or resizing it with learned potentials", "space_group": "P-1", "cell": {"a": 7.289, "b": 7.395, "c": 9.957, "alpha": 87.31, "beta": 86.96, "gamma": 85.33}, "sites": [["Cs", "2i", 0.1868, 0.3412, 0.364], ["Cs", "2i", 0.239, 0.778, 0.9764], ["As", "2i", 0.2454, 0.2893, 0.7776], ["S", "2i", 0.0119, 0.178, 0.7042], ["S", "2i", 0.258, 0.2777, 0.9926], ["S", "2i", 0.3115, 0.5351, 0.6737], ["S", "2i", 0.4206, 0.9015, 0.4576], ["S", "2i", 0.4951, 0.9203, 0.2599]]}}, "notes_on_the_results": {"notes": ["No moments survive from a start with parallel spins.", "The band gap is indirect, from the zone-boundary point k = (0.5, 0, 0.5) to the zone-boundary point k = (0, 0.5, 0.5). The least direct gap lies at the zone-boundary point k = (0, 0, 0.5). Here k is in the reciprocal axes of the conventional cell."], "on_the_method": {"known_error": "On compounds with a large volume per atom in our tests, it missed measured formation enthalpies by 0.06 eV per atom and volumes by 1.7% on average. Its competing phases and elements may have used any of our builds. Put on one zero, their energies agreed within 0.13 meV per atom in nine of ten, but about one magnetic run in fifty ended in another state."}}, "run_times": {"relaxation_and_ground_state": ["The learned potential PET-MAD, first guess at the structure, which DFT may not use (16 atoms): 16 s on 4 vCPUs (AMD EPYC).", "r²SCAN+rVV10 single point, 2 runs (16 atoms): 8 s (24 k-points, spin-polarised) and 10 s (90 k-points) on 16 vCPUs (AMD EPYC).", "r²SCAN+rVV10 relaxation (16 atoms, 24 k-points, 10 steps): 19 s on 16 vCPUs (Intel Xeon).", "r²SCAN+rVV10 single point with band energies, 2 runs (16 atoms, 24 k-points): 10 s (bands at 52 k-points) and 11 s (bands at 90 k-points) on 16 vCPUs (AMD EPYC).", "Together these used 17 vCPU-minutes."]}}